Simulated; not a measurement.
{"material": "amorphous SiO₂/largely crystalline HfO₂ with an oxide layer of 75% Nb and 25% Al", "family": "dipole layers between amorphous silica and largely crystalline hafnia", "design": {"dopant": "Nb", "codopant": "Al", "share": 25}, "added_cations_1e14_per_cm2": {"Al": 1.81, "Nb": 5.44}, "method": "Learned potentials made this structure. NEP89 quenched the two films, and PET-MAD relaxed them, and then, with every mass set to 25 u, melted the middle of the stack at 5000 K, held it at 3200 K for 4.5 ps, cooled it to 1400 K in 9 ps and then to 100 K, and relaxed it. r²SCAN at 500 eV (PAW, Γ point, dipole correction) then relaxed it for up to 12 steps, towards 0.12 eV/Å. Atoms tagged 0 stayed where the potentials put them, and those tagged 2 moved as one body. The undoped stacks' and crystalline oxides' values were calculated beforehand in the DFT code, with the same PAW files. A threshold shift is the vacuum step of a blank, which is the same stack with a layer of HfO₂, less this stack's.", "check_against_measurements": "This method missed its check: for six elements, differences between mean shifts were 0.32 V off, where 0.25 was allowed and predicting no change gives 0.44. That supports a large change's direction, and not its size. The other quantities are unchecked. Measured with Al alone, in other stacks: +40 mV for each 10¹⁴/cm² (Suarez-Segovia et al., IEEE Electron Device Letters), and +0.12 V for 0.56 nm of its oxide (Zheng et al., IEEE Transactions on Electron Devices, 2022). No measured shift was compared for Nb.", "limits": "There is no silicon channel, gate metal or fixed charge, and the layer was put at the interface by hand. The potentials have no explicit long-range electrostatics. PET-MAD's energies favour large dipoles more than r²SCAN's do, so it probably exaggerates differences between layers. The slab's free faces can set its gap. The melt's height is fixed by an assumed volume for each oxide, which the added thickness mostly repeats.", "note": "This is one small glass. Its step scatters from glass to glass by 0.6 to 1.2 V, depending on the layer, so only the mean of many is a prediction. A state's shares are as the DFT code divides it among the atoms, and another division would give other shares.", "zero_of_the_shifts": "The blank only adds HfO₂ to HfO₂, which should shift nothing, yet its vacuum step lies 0.26 ± 0.05 V from that of the stack with no layer, for an unknown cause. So the zero of these shifts is unsure by about that much, and those from the blank were mostly more negative than the measured ones. This layer's mean shift is negative from the blank and positive from the stack with no layer, so the calculation doesn't show which way it moves a threshold.", "threshold_shift_of_all_cells_V": {"mean": -0.023, "standard_error": 0.067, "cells": 127, "mean_from_the_stack_with_no_layer": 0.238}, "r2SCAN": {"vacuum_step_hafnia_less_silica_eV": -1.041, "slab_gap_eV": 3.173, "highest_filled_state_shares": {"O": 0.95, "Si": 0.0, "Hf": 0.05, "Nb": 0.0, "Al": 0.0}, "lowest_empty_state_shares": {"O": 0.32, "Si": 0.01, "Hf": 0.02, "Nb": 0.66, "Al": 0.0}, "threshold_shift_V": -0.958, "largest_force_left_eV_per_angstrom": 0.1, "dopants": {"Al": {"effective_coordination_number": 3.96, "oxygen_bond_angstrom": 1.745, "share_of_its_oxygens_on_Si": 0.12, "share_of_its_oxygens_on_Hf": 0.25}, "Nb": {"effective_coordination_number": 4.91, "oxygen_bond_angstrom": 1.925, "share_of_its_oxygens_on_Si": 0.11, "share_of_its_oxygens_on_Hf": 0.67}}, "Si_O_Si_bridges": 45, "oxygens_on_one_Si": 6, "O_O_bonds": 0}, "HSE06_on_that_structure": {"vacuum_step_hafnia_less_silica_eV": -1.103, "slab_gap_eV": 4.258}, "structure_from_the_learned_potentials": {"cell_angstrom": [10.5, 10.5, 29.0], "elements": "O O O O Si O O Si O O O Si O O Si O O Si O O O O O O O O O O Si O Si O Si O O Si O Si O O O O Si O Si O O Si O O Si Si Si O O Si O O O O O Si Si O Si Si O Si Si Si O O O O O O O O O O O Hf Hf O Hf Hf O O O O O O O O O O O O O Hf O Hf O Hf O O O Hf O O O O Hf O O O O O Hf O Hf O Hf Hf Hf Hf Hf Hf Hf Hf O O O Hf Hf O O Hf O O O Hf O Hf Nb Al O O Al O O Nb O Nb O O O Nb O O O O Nb O O O Nb O O O", "tags": "10111101010011110011001101001001100010001001010101010111000000010100100111211111222121211122212122222212121112221111221211211111212212222222111211111111111111111111111111", "positions_angstrom": [[1.517, 1.863, 9.778], [8.316, 8.392, 5.245], [3.529, 3.42, 10.968], [1.315, 9.496, 12.477], [0.994, 0.543, 12.849], [7.798, 1.984, 11.389], [6.318, 6.711, 5.066], [2.854, 1.966, 10.774], [1.421, 1.264, 5.32], [6.202, 10.059, 10.271], [6.534, 1.057, 5.745], [5.37, 5.598, 5.758], [3.867, 9.228, 9.906], [4.357, 5.394, 9.54], [8.688, 7.605, 10.65], [10.084, 0.91, 12.118], [9.181, 1.003, 5.386], [1.27, 0.757, 8.617], [7.247, 7.751, 11.433], [7.717, 10.156, 12.473], [0.269, 9.429, 5.521], [5.67, 9.144, 5.553], [8.466, 4.218, 12.49], [2.975, 7.482, 8.425], [2.613, 5.385, 7.361], [6.344, 4.007, 10.666], [7.86, 4.992, 7.923], [8.038, 2.604, 7.103], [4.765, 4.504, 10.851], [3.978, 0.631, 5.521], [2.709, 4.539, 5.977], [9.079, 6.31, 9.768], [2.473, 8.541, 9.518], [3.137, 3.019, 6.274], [5.168, 0.045, 7.818], [8.206, 8.943, 8.145], [1.367, 9.713, 9.198], [0.126, 0.5, 5.904], [1.202, 4.577, 5.385], [2.591, 0.856, 7.69], [2.242, 1.402, 12.195], [9.595, 8.329, 7.567], [6.825, 8.054, 5.828], [1.839, 7.649, 10.716], [2.78, 1.459, 6.189], [4.114, 1.209, 10.07], [8.992, 4.563, 5.583], [7.871, 3.565, 11.076], [10.44, 6.802, 5.592], [1.7, 2.722, 17.998], [10.389, 5.257, 6.066], [0.941, 8.017, 11.989], [3.793, 6.082, 8.202], [9.854, 7.867, 11.726], [9.015, 3.785, 9.898], [6.621, 9.274, 11.643], [3.939, 5.173, 5.089], [8.042, 10.459, 7.58], [7.034, 8.044, 7.457], [0.086, 0.824, 7.516], [4.993, 6.322, 7.159], [9.786, 8.22, 5.951], [7.77, 4.099, 6.573], [8.517, 8.92, 9.705], [9.235, 4.966, 8.792], [4.847, 10.413, 9.437], [6.305, 4.276, 5.914], [5.329, 0.082, 6.196], [8.514, 1.069, 12.51], [7.97, 1.132, 6.468], [10.423, 5.112, 7.7], [1.234, 6.918, 13.175], [4.554, 8.713, 18.383], [1.934, 3.655, 20.25], [5.73, 7.114, 23.879], [1.851, 7.171, 20.101], [4.24, 4.124, 15.041], [4.613, 3.721, 20.266], [4.689, 10.464, 20.332], [0.739, 0.695, 14.467], [8.493, 1.863, 22.117], [1.773, 8.86, 23.506], [4.359, 0.111, 22.406], [9.487, 1.995, 18.165], [9.606, 3.613, 22.406], [5.925, 5.364, 19.767], [5.771, 5.358, 21.923], [1.465, 7.139, 16.123], [5.484, 0.539, 17.925], [9.835, 7.042, 20.326], [8.172, 7.109, 23.932], [2.92, 0.111, 23.93], [3.244, 5.361, 22.118], [8.011, 0.482, 16.523], [0.479, 7.113, 23.878], [2.112, 8.763, 18.068], [5.73, 3.61, 23.881], [0.522, 8.859, 21.921], [2.92, 3.61, 23.934], [1.772, 5.36, 23.506], [8.171, 0.11, 23.93], [7.025, 8.86, 23.507], [9.806, 5.46, 18.262], [1.773, 1.858, 23.506], [4.579, 7.049, 20.297], [0.521, 5.361, 21.919], [9.948, 0.136, 20.152], [0.789, 8.923, 19.809], [7.087, 7.154, 20.17], [3.243, 1.862, 22.117], [8.495, 8.86, 22.117], [8.492, 5.362, 22.116], [8.514, 7.096, 18.766], [7.284, 5.541, 18.217], [2.083, 5.358, 18.345], [9.912, 8.64, 18.373], [8.171, 3.612, 23.933], [5.771, 1.853, 21.924], [3.304, 7.057, 18.718], [0.52, 1.852, 21.922], [9.705, 1.436, 15.726], [7.242, 0.297, 19.766], [7.023, 1.859, 23.508], [6.075, 8.978, 19.777], [1.477, 9.414, 16.162], [0.676, 5.372, 19.824], [0.669, 2.0, 19.642], [8.546, 3.837, 18.306], [4.358, 3.612, 22.41], [5.713, 1.801, 19.684], [2.92, 7.11, 23.931], [5.771, 8.858, 21.923], [1.885, 0.184, 19.646], [9.609, 0.112, 22.404], [7.023, 5.36, 23.508], [3.243, 8.861, 22.116], [0.48, 3.613, 23.875], [4.358, 7.113, 22.407], [5.731, 0.112, 23.879], [0.479, 0.111, 23.878], [9.858, 3.649, 20.149], [8.781, 10.395, 18.388], [5.035, 3.167, 17.647], [9.609, 7.111, 22.404], [5.663, 3.307, 15.926], [6.267, 0.276, 16.372], [0.099, 0.125, 16.964], [5.688, 1.592, 15.333], [5.008, 5.23, 13.895], [5.77, 9.334, 15.544], [7.441, 8.775, 18.207], [3.504, 10.456, 18.428], [3.701, 1.791, 19.117], [3.179, 3.698, 18.695], [7.069, 3.395, 19.583], [5.297, 9.104, 12.584], [4.807, 6.831, 14.544], [4.647, 8.624, 14.306], [8.473, 1.796, 13.992], [2.915, 0.293, 16.746], [2.922, 9.091, 14.704], [7.712, 3.46, 16.35], [8.52, 4.096, 14.424], [10.276, 8.669, 14.944], [6.594, 4.519, 14.414], [4.727, 5.312, 12.222], [0.261, 6.962, 14.798], [10.046, 3.363, 15.301], [9.184, 5.823, 14.805], [4.483, 5.446, 18.335]]}, "structure_after_r2SCAN": {"cell_angstrom": [10.5, 10.5, 29.0], "elements": "O O O O Si O O Si O O O Si O O Si O O Si O O O O O O O O O O Si O Si O Si O O Si O Si O O O O Si O Si O O Si O O Si Si Si O O Si O O O O O Si Si O Si Si O Si Si Si O O O O O O O O O O O Hf Hf O Hf Hf O O O O O O O O O O O O O Hf O Hf O Hf O O O Hf O O O O Hf O O O O O Hf O Hf O Hf Hf Hf Hf Hf Hf Hf Hf O O O Hf Hf O O Hf O O O Hf O Hf Nb Al O O Al O O Nb O Nb O O O Nb O O O O Nb O O O Nb O O O", "tags": "10111101010011110011001101001001100010001001010101010111000000010100100111211111222121211122212122222212121112221111221211211111212212222222111211111111111111111111111111", "positions_angstrom": [[1.54, 1.877, 9.758], [8.316, 8.392, 5.245], [3.551, 3.42, 10.956], [1.384, 9.451, 12.382], [1.042, 0.491, 12.748], [7.842, 1.93, 11.28], [6.318, 6.711, 5.066], [2.885, 1.966, 10.741], [1.421, 1.264, 5.32], [6.235, 10.026, 10.202], [6.534, 1.057, 5.745], [5.37, 5.598, 5.758], [3.856, 9.242, 9.905], [4.365, 5.375, 9.508], [8.72, 7.592, 10.636], [10.133, 0.829, 12.001], [9.181, 1.003, 5.386], [1.27, 0.757, 8.617], [7.277, 7.719, 11.398], [7.751, 10.129, 12.411], [0.269, 9.429, 5.521], [5.67, 9.144, 5.553], [8.463, 4.208, 12.365], [3.014, 7.508, 8.38], [2.613, 5.385, 7.361], [6.344, 3.936, 10.587], [7.86, 4.992, 7.923], [8.038, 2.604, 7.103], [4.792, 4.487, 10.8], [3.978, 0.631, 5.521], [2.709, 4.539, 5.977], [9.098, 6.291, 9.769], [2.48, 8.54, 9.483], [3.137, 3.019, 6.274], [5.168, 0.045, 7.818], [8.206, 8.943, 8.145], [1.371, 9.714, 9.187], [0.126, 0.5, 5.904], [1.202, 4.577, 5.385], [2.591, 0.856, 7.69], [2.287, 1.374, 12.145], [9.595, 8.329, 7.567], [6.825, 8.054, 5.828], [1.842, 7.597, 10.635], [2.78, 1.459, 6.189], [4.153, 1.218, 10.048], [8.992, 4.563, 5.583], [7.876, 3.513, 10.987], [10.44, 6.802, 5.592], [1.784, 2.69, 17.68], [10.389, 5.257, 6.066], [0.981, 7.969, 11.934], [3.793, 6.082, 8.202], [9.887, 7.85, 11.707], [9.035, 3.742, 9.835], [6.665, 9.248, 11.572], [3.939, 5.173, 5.089], [8.042, 10.459, 7.58], [7.034, 8.044, 7.457], [0.086, 0.824, 7.516], [4.993, 6.322, 7.159], [9.786, 8.22, 5.951], [7.77, 4.099, 6.573], [8.55, 8.914, 9.7], [9.235, 4.966, 8.792], [4.857, 10.404, 9.424], [6.305, 4.276, 5.914], [5.329, 0.082, 6.196], [8.571, 1.032, 12.405], [7.97, 1.132, 6.468], [10.423, 5.112, 7.7], [1.301, 6.856, 13.089], [4.628, 8.707, 18.066], [1.993, 3.627, 19.938], [5.797, 7.111, 23.562], [1.917, 7.16, 19.767], [4.274, 4.015, 14.809], [4.657, 3.746, 19.95], [4.756, 10.443, 20.017], [0.801, 0.652, 14.36], [8.56, 1.859, 21.8], [1.84, 8.856, 23.189], [4.426, 0.108, 22.09], [9.56, 2.015, 17.841], [9.674, 3.609, 22.089], [5.98, 5.361, 19.441], [5.838, 5.354, 21.606], [1.567, 7.175, 15.997], [5.548, 0.538, 17.636], [9.902, 7.032, 20.014], [8.239, 7.105, 23.615], [2.988, 0.107, 23.613], [3.311, 5.358, 21.801], [8.092, 0.458, 16.277], [0.547, 7.109, 23.561], [2.201, 8.82, 17.818], [5.797, 3.607, 23.564], [0.59, 8.855, 21.604], [2.988, 3.607, 23.617], [1.839, 5.357, 23.189], [8.239, 0.106, 23.613], [7.092, 8.856, 23.19], [9.89, 5.457, 17.956], [1.84, 1.855, 23.189], [4.636, 7.045, 19.966], [0.588, 5.358, 21.603], [10.017, 0.134, 19.848], [0.859, 8.92, 19.51], [7.149, 7.134, 19.859], [3.311, 1.858, 21.8], [8.562, 8.856, 21.8], [8.559, 5.358, 21.799], [8.577, 7.084, 18.465], [7.362, 5.519, 17.914], [2.16, 5.325, 18.05], [9.99, 8.606, 18.07], [8.238, 3.609, 23.616], [5.838, 1.849, 21.607], [3.37, 7.052, 18.382], [0.587, 1.848, 21.605], [9.772, 1.499, 15.604], [7.301, 0.296, 19.474], [7.09, 1.855, 23.191], [6.134, 8.964, 19.472], [1.519, 9.457, 15.928], [0.753, 5.37, 19.516], [0.765, 1.982, 19.335], [8.623, 3.837, 18.081], [4.425, 3.608, 22.093], [5.784, 1.799, 19.389], [2.988, 7.107, 23.614], [5.839, 8.855, 21.606], [1.955, 0.193, 19.38], [9.676, 0.108, 22.088], [7.091, 5.357, 23.191], [3.311, 8.857, 21.8], [0.548, 3.609, 23.559], [4.426, 7.109, 22.09], [5.798, 0.108, 23.562], [0.547, 0.107, 23.561], [9.921, 3.647, 19.833], [8.845, 10.36, 18.123], [5.138, 3.128, 17.416], [9.676, 7.108, 22.088], [5.725, 3.24, 15.676], [6.357, 0.254, 16.111], [0.168, 0.134, 16.806], [5.796, 1.542, 15.033], [5.046, 5.229, 13.792], [5.877, 9.276, 15.356], [7.51, 8.767, 17.92], [3.572, 10.453, 18.147], [3.763, 1.785, 18.866], [3.258, 3.679, 18.38], [7.129, 3.401, 19.325], [5.316, 9.066, 12.462], [4.784, 6.786, 14.498], [4.697, 8.574, 14.175], [8.56, 1.8, 13.85], [2.972, 0.347, 16.482], [2.994, 9.107, 14.518], [7.8, 3.368, 16.116], [8.583, 4.107, 14.292], [10.332, 8.628, 14.768], [6.635, 4.564, 14.316], [4.793, 5.361, 12.123], [0.328, 6.918, 14.713], [10.152, 3.417, 15.1], [9.199, 5.84, 14.692], [4.568, 5.461, 17.981]]}, "run_times": ["melt and quench of 2 cells with the learned potential PET-MAD, 64 runs (170 atoms): 2,141 to 6,332 s each on 4 vCPUs (AMD EPYC, Intel Xeon).", "r²SCAN relaxation, 128 runs (170 atoms): 119 to 1,205 s each on 16 vCPUs (AMD EPYC, Intel Xeon).", "HSE06 single point, 4 runs (170 atoms): 407 to 812 s each on 16 vCPUs (AMD EPYC)."]}